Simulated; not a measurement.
{"formula": "RbKPaCl6", "space_group": "P-31c", "property": "effective masses", "method": {"name": "r²SCAN+rVV10 without spin–orbit coupling or phonons, as the bare bands' conductivity masses, averaged over each edge's carriers at 300 K", "program": "The DFT code and BoltzTraP2 26.3.1"}, "notes": ["A carrier's mass is the harmonic mean over directions.", "The distance to the next band is the least at one k-point, among the states within 0.1 eV of the edge.", "A density-of-states mass is that of one band with both spins which would hold as many carriers.", "The moments are held in their order, which a real crystal may have lost at 300 K. Another order, even of nearly the same energy, can halve or double a heavy mass.", "Values are capped at 50 mₑ. A heavier mass is only rough, and the interpolation's noise can make it far too light.", "In reality an actinide's 5f bands are much changed by spin–orbit coupling and by correlation, which are left out, so the figures for any edge that is made of them are only a rough guide.", "The remaining notes are on the crystal's structure and ground state.", "Few compounds of Pa have been made, so a missing competing phase is likelier than usual.", "A partly filled 5f shell has several states in r²SCAN, and a calculation can end in one that is up to 0.1 eV per atom above the lowest, with another gap and another ranking of the magnetic orders.", "r²SCAN puts the filled 5f levels of protactinium too high and the empty ones too low, so the real gap may be much wider than r²SCAN's, as it was by 1.5 to 2 eV in our tests of three dioxides.", "With spin–orbit coupling a gap in r²SCAN+rVV10 is usually too narrow, so it needn't be nearer the real one than the gap without.", "r²SCAN+rVV10 can choose the wrong magnetic order, or give one to a crystal that really has none."], "caution": "Some of these results are doubtful; see the notes after them.", "structure": {"cell": {"a": 7.716, "c": 12.314}, "sites": [["Rb", "2b", 0, 0, 0], ["K", "2c", "1/3", "2/3", 0.25], ["Pa", "2d", "2/3", "1/3", 0.25], ["Cl", "12i", 0.0447, 0.3882, 0.6282]], "relaxed_in": "r²SCAN+rVV10", "starting_structure": "a calculated one from the Alexandria database"}, "values": {"electron_mass_mₑ": "over 50", "electron_masses_by_direction_mₑ": {"in the ab plane": "over 50", "along c": "over 50"}, "electron_density_of_states_mass_mₑ": 28, "effective_density_of_conduction_states_at_300_K_per_cm3": 3.7e+21, "conduction_bottom_at": "Γ", "distance_to_the_next_conduction_band_of_its_spin_eV": 0.0, "distance_to_the_conduction_bottom_of_the_other_spin_eV": 0.34, "hole_mass_mₑ": "over 50", "hole_masses_by_direction_mₑ": {"in the ab plane": "over 50", "along c": "over 50"}, "hole_density_of_states_mass_mₑ": 24, "effective_density_of_valence_states_at_300_K_per_cm3": 2.9e+21, "valence_top_at": "Γ", "distance_to_the_next_valence_band_of_its_spin_eV": 0.0, "distance_to_the_valence_top_of_the_other_spin_eV": "over 3"}, "ground_state": {"method": "r²SCAN+rVV10", "program": "dft", "energy_above_hull_meV_per_atom": 32, "magnetic_order": "ferromagnetic", "kind_of_order_is_decided_in_this_method": false}, "notes_on_the_results": {"notes": ["Electrons, whose edge lies at Γ: 230 mₑ in the ab plane and 140 along c, with a harmonic mean of 190. Their density-of-states mass, that of one band with both spins which would hold as many carriers as all their valleys do, is 28.0 mₑ. Two bands of one spin meet at the edge, to within 5 meV. The other spin's edge lies about 0.34 eV higher.", "Holes, whose edge lies at Γ: 18000 mₑ in the ab plane and 27000 along c, with a harmonic mean of 20000. Their density-of-states mass, that of one band with both spins which would hold as many carriers as all their valleys do, is 23.8 mₑ. Two bands of one spin meet at the edge, to within 5 meV. The other spin's edge lies about 3.17 eV lower.", "The gap of these bands, 1.37 eV, is well under HSE06's, 3.48, so their edges may be other states than the real ones, or have other shapes.", "The interpolation failed our checks on a uniform k-mesh of 81 points, so these masses are from one of 648, with any finer points near the band edges.", "A check of the slopes at some points suggests that the interpolation makes the holes about 8% too light.", "The remaining notes are on the crystal's structure and ground state.", "The ground state's moments on protactinium are the spins alone, without the orbital moments that spin–orbit coupling brings. The real moments on protactinium, and their order, may be quite different, or they may vanish.", "The magnetic order is undecided, since the lowest states are too close to rank with confidence. The spins lie 7.6 Å or more apart and hardly couple, so they would be paramagnetic at all but the lowest temperatures."], "on_the_method": {"known_error": "We have no test on magnets or on bands as narrow as its electrons' and holes', whose masses depend strongly on the functional, and whose real carriers often hop as small polarons."}}, "run_times": {"this_property": ["r²SCAN+rVV10 single point with band energies, 13 runs (18 atoms, 75 k-points, spin-polarised): from 19 s (bands at 40 k-points) to 2.5 min (bands at 320 k-points) on 16 vCPUs, summing to 15 min.", "BoltzTraP2, band interpolation and Boltzmann transport, 3 runs (18 atoms, 20 bands): from 4 s (16 irreducible k-points) to 8 s (235 irreducible k-points) on 4 vCPUs (AMD EPYC), summing to 17 s.", "Together these used 3.9 vCPU-hours."]}}